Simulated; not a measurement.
{"formula": "Ti2NbAs2", "space_group": "P4/mbm", "property": "electric field gradients and quadrupole couplings", "method": {"name": "r²SCAN", "program": "dft", "known_error": "In our tests on 74 crystals, 83 quadrupole couplings of various elements lay typically 10% from the measured ones, and within 25% four times in five, though small ones can be far off."}, "notes": ["The gradients are for atoms at rest. Vzz is the tensor's principal value of largest size. A coupling is the size of eQVzz/h, for the isotope's tabulated quadrupole moment Q (Stone, IAEA, INDC(NDS)-0833, 2021)."], "caution": "Some of these results are doubtful; see the notes after them.", "structure": {"cell": {"a": 6.87, "c": 3.446}, "sites": [["Ti", "4g", 0.1515, 0.6515, 0], ["Nb", "2b", 0, 0, 0.5], ["As", "4h", 0.3536, 0.8536, 0.5]], "relaxed_in": "r²SCAN", "starting_structure": "a calculated one from the Alexandria database"}, "values": {"sites": {"Ti": {"Vzz_1e21_V_per_m2": 2.88, "asymmetry": 0.42, "isotope": "49Ti", "quadrupole_coupling_size_MHz": 17.2, "highest_NQR_line_MHz": 3.63}, "Nb": {"Vzz_1e21_V_per_m2": -4.59, "asymmetry": 0.0, "isotope": "93Nb", "quadrupole_coupling_size_MHz": 35.5, "highest_NQR_line_MHz": 5.92}, "As": {"Vzz_1e21_V_per_m2": 6.09, "asymmetry": 0.55, "Vzz_axis": "at right angles to c (towards a neighbouring As)", "isotope": "75As", "quadrupole_coupling_size_MHz": 45.8, "highest_NQR_line_MHz": 24.0}}}, "ground_state": {"method": "r²SCAN", "program": "dft", "energy_above_hull_meV_per_atom": 83, "magnetic_order": "none"}, "notes_on_the_results": {"notes": ["By Löwdin's projections, As's p orbital along the axis of Vzz holds 1.20 electrons, and the two across it 1.30 each on average. These counts move charge from anions to cations, so they compare only between sites with like neighbours, and to about 0.03 electron. In our tests an imbalance of under 0.2 electron followed the gradient poorly.", "At Ti and Nb, a coarser mesh of k-points may change the gradient by up to a quarter, or by 0.04 × 10²¹ V/m² where it is small."]}, "run_times": {"this_property": ["r²SCAN single point with electric field gradients (10 atoms, 2,400 k-points): 23 s on 16 vCPUs (Intel Xeon).", "r²SCAN single point with electric field gradients (10 atoms, 1,152 k-points): 40 s on 4 vCPUs (Intel Xeon).", "r²SCAN single point (10 atoms, 500 k-points): 59 s on 4 vCPUs (Intel Xeon).", "Together these used 13 vCPU-minutes."]}}